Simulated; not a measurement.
{"formula": "GdVO4", "space_group": "I4_1/amd", "property": "vacancy", "of": {"defect": "V vacancy", "charge": 0}, "method": {"name": "r²SCAN supercell, relaxed in a fixed cell", "program": "dft", "known_error": "In 25 pure metals the vacancy's energy was 0.3 eV from the measured one on average and up to 1.1 eV off, and five vacancies other than O's in compounds with a gap were 0.2 to 1.1 eV too low; no alloy or metallic compound was checked, and of magnetic compounds only two oxides, whose O vacancies were 0.3 and 0.9 eV too high."}, "notes": ["It is in an antiferromagnetic supercell of 72 atoms that repeats every 10.2 Å.", "In the compound the chemical potential of V is at most its element's, and wherever it is lower, the vacancy costs less by as much.", "Only the neutral defect was calculated, though in a crystal with a gap a charged one may cost less.", "The remaining notes are on the crystal's structure and ground state.", "In a wide-gap oxide of Ti, V, Nb, Ta, Mo or W, the gap in r²SCAN is typically 0 to 15% below the measured edge of absorption, by our tests.", "r²SCAN can choose the wrong magnetic order, or give one to a crystal that really has none."], "structure": {"origin_choice": 2, "cell": {"a": 7.214, "c": 6.34}, "sites": [["Gd", "4a", 0, 0.75, 0.125], ["V", "4b", 0, 0.25, 0.375], ["O", "16h", 0, 0.0676, 0.2032]], "relaxed_in": "r²SCAN", "starting_structure": "a measured one from the Crystallography Open Database"}, "values": {"formation_energy_with_its_atom_put_in_its_element_eV": 13.64, "the_same_with_no_atom_moved_eV": 17.49, "element_as": "bcc V (space group Im-3m)", "change_of_net_moment_muB": 1.0}, "ground_state": {"method": "r²SCAN", "program": "dft", "energy_above_hull_meV_per_atom": 0, "magnetic_order": "antiferromagnetic"}, "notes_on_the_results": {"notes": ["Relaxing moves the nearest atoms: 4 O by between 0.77 Å inwards and 0.27 Å outwards. That counts only the distance from the site, and the whole move is up to 1.81 Å. The distances that shorten by 0.4 Å or more, to under 3.6 Å, are 1 O–O from 2.86 to 1.34 Å, 1 O–O from 2.63 to 1.35 Å, 1 Gd–O from 4.68 to 3.34 Å, 1 Gd–O from 4.46 to 3.48 Å, 1 O–V from 3.87 to 3.01 Å, 1 O–O from 2.86 to 2.26 Å and 3 more, which may include new bonds.", "The crystal's gap in r²SCAN is 3.38 eV, and the vacancy leaves 1.0 electrons in it, about 0.5 eV above the valence band, and 6.0 electrons in it, about 1.2 eV above the valence band, and 1.0 empty states in it, about 2.3 eV above the valence band.", "A learned potential (PET-OMat) gave DFT its first guess. It also pushed the atoms around this vacancy to look for other minima, and the lowest that it reached in that way led DFT to the form that counts. Such a search can miss a still lower one. Four further starting structures for DFT had a new bond or two between the vacancy's anions. Those gave no clearly lower form. Also relaxed: the same site from a starting structure with bonded anions, 0.77 eV higher (its largest move is O's 1.52 Å, its shortest new contact is O–O at 1.24 Å and its highest filled level lies about 1.1 eV above the valence band); the same site from a starting structure with bonded anions, 0.81 eV higher (its largest move is O's 1.14 Å, its shortest new contact is O–O at 1.38 Å and its highest filled level lies about 2.4 eV above the valence band); the same site from the undistorted crystal, 3.55 eV higher (its largest move is O's 0.29 Å and its highest filled level lies about 0.5 eV above the valence band)."]}, "run_times": {"this_property": ["The learned potential PET-OMat, relaxations of a supercell with a vacancy (71 atoms, 1 defect position): 88 s on 16 vCPUs (AMD EPYC).", "r²SCAN relaxation in a fixed cell, 7 runs (9 k-points, spin-polarised): from 1.8 min (72 atoms, 5 steps) to 7.0 min (71 atoms, 18 steps) on 16 vCPUs (AMD EPYC), summing to 30 min.", "r²SCAN single point, 2 runs (12 atoms, spin-polarised): 26 s (54 k-points) and 28 s (96 k-points) on 4 vCPUs (AMD EPYC).", "r²SCAN single point, 2 runs (71 atoms, spin-polarised): 1.8 min (16 k-points) and 2.1 min (9 k-points) on 16 vCPUs (AMD EPYC).", "Together these used 9.4 vCPU-hours.", "Its runs, timed or not, include those on the perfect crystal, but not any shared ones behind its element's energy."]}}